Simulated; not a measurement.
{"step": "Al(C2H5)3* → Al(C2H5)2* + C2H5*", "covered_by": "Al*, 12 in the cell, or 12.8 a nm²", "face": "NiAl(110)", "about": "Part of a network of reactions for the thermal atomic layer deposition of NiAl on itself. The slab was cut from the crystal at rev-vdW-DF2's lattice (a = 2.881 Å), and is 6.2 Å thick, with its lowest 50% of atoms held and Al and Ni outermost. In rev-vdW-DF2 it had the lowest surface energy of 8 endings of 5 low-index faces that aren't polar, each in its smallest cell, at chemical potentials midway between those of the film's equilibria with its two neighbouring solids. In rev-vdW-DF2's tests of this slab with Cl, CO and an adatom, a finer k-mesh than the energies' moved an energy of adsorption by up to 0.02 eV (1.2%), a wider cell (where the site was the same) by 0.01 eV (1.1%), and more held layers by 0.04 eV (2.9%), where the percentages are of those energies' mean size.", "method": "Plane-wave PAW DFT in our DFT code. rev-vdW-DF2 made the structures and vibrations, from starts that learned potentials proposed, and r²SCAN+rVV10, optB88-vdW and RPBE are single points on those structures. optB88-vdW is close kin to rev-vdW-DF2, so their agreement shows little. RPBE has no dispersion, so it binds large fragments too weakly, to the slab and to each other. A star marks what is adsorbed. Energies are electronic, with no zero-point energy unless they say so. PET-MAD ran with D3 dispersion. The slab is Al32Ni32, with its lowest 32 atoms held, in a cell of 0.94 nm² by 27.5 Å, with a dipole correction. Its k-mesh is 2×2 shifted for structures and 3×3 for energies, which are extrapolated from a Gaussian smearing of 0.2 eV. Each energy had a search for lower electronic states. rev-vdW-DF2's also tested for a magnet, and the other methods have spin only where it found one. In a bond or a structure the slab's atoms are marked (s) and the layer's (l), and z is from the slab's highest atom under the layer alone. Atoms count as bonded within 1.22 times the sum of their covalent radii plus 0.1 Å, and hollows of different stacking aren't told apart. Wavenumbers are with the slab held still, so by the reduced mass the stretch of a bond to one of its atoms is too low, by up to about half where that atom is much the lighter. The layer is held still too, so the stretch of a heavy atom's bond to one of its light atoms can be several times too low. The layer serves as the surface. Its atoms stay near their places in the lowest arrangement found in which all touch the slab, and none of the slab's moves by over about 1.8 Å. Each energy is taken against that layer alone. Whatever the equation names is added to the whole layer. Whether such a layer would form, or last at a process's temperature, isn't tested here. Each reactant and product is at its lowest found, in a cell of its own with the whole layer.", "the_layer_alone_in_rev-vdW-DF2": {"copies_by_their_bonds": {"Al to 2 Al and 2 Ni": 8, "Al to 2 Al": 4}, "contacts_of_bonding_length_between_copies": {"Al–Al": 24}}, "search": "The learned potential PET-MAD began 18 scans and 40 guesses with the bonds half made, and refined the lowest. DFT tried 4 of its lowest paths, and a lower one may exist. Moves between sites are taken to be faster than the step.", "known_errors": ["Against 15 barriers of small molecules on Ru, Rh, Ir and NiAl, derived from measurements (three are those of functionals that match molecular beams, one of them RPBE), the mean absolute error was 0.41 eV (46% of the mean size) in rev-vdW-DF2, 0.50 (55%) in r²SCAN+rVV10, 0.35 (39%) in optB88-vdW and 0.16 (18%) in RPBE. On average rev-vdW-DF2 put the 7 from the gas 0.56 eV (77%) too low, the 5 splittings on the surface 0.29 eV (31%) too low and the 3 recombinations 0.28 eV (22%) too high. In rev-vdW-DF2, 29 differences between them of over 0.2 eV (0.87 on average) were 58% off, and 86% had the right sign. So rev-vdW-DF2 missed our pass mark (0.2 eV and 25%, with differences under 50% off and 85% right in sign). RPBE met it. Trends between faces are barely tested. No measured case had a halogen, a precursor or a large ligand, or was on Mo or a silicide.", "In all 26 whole reactions that were checked against tabulated enthalpies (of metal halides, carbonyls and RuO₄), all four methods put the way from the gaseous precursor to the film too far uphill, by a mean 1.6 to 1.9 eV a molecule (47% to 57% of the mean size). Their spread doesn't show this error, and how it's shared among the steps is unknown.", "That check is of clean faces. Among spectators only two values were checked, water's binding among O on Ru and CO's barrier to burning among O on Rh (with 0.44 of a layer, against the measured 0.5), and the mean absolute error was 0.18 eV (20% of the mean size) in rev-vdW-DF2, 0.33 (37%) in r²SCAN+rVV10, 0.18 (21%) in optB88-vdW and 0.27 (30%) in RPBE. These are too few for a pass.", "A lower arrangement may exist. A fragment that is no step's reactant has seldom had such a start.", "Of 161 random states and tops on covered faces, a search twice as long from another seed found one lower by over 0.1 eV for 29 (18%), by 1.12 eV at most, and only a higher one for 25. It found one for 1 of the 2 that had none.", "In 14 random cases with no spin in the narrower cells, VASP's r²SCAN+rVV10 gave the saddles' heights over their two ends within 0.008 eV of this program's on average (1.0% of their mean size), and 0.04 eV at worst."], "outcome": "On the lowest proposed path DFT found no saddle, and its start relaxed straight to the products. The top is no stationary point: DFT relaxed it with its reacting coordinates held where PET-MAD's path was highest, and with springs on any other bond within the adsorbate that was about to part.", "top_above_the_reactants_eV": {"covered": {"rev-vdW-DF2": 0.0, "r²SCAN+rVV10": 0.02, "optB88-vdW": -0.01, "RPBE": 0.05, "range": "0.06 eV, of values near zero (0.03 eV without RPBE)"}, "clean": {"r²SCAN+rVV10": 0.19, "optB88-vdW": 0.27, "RPBE": 0.26}}, "top_above_the_free_molecule_eV": {"covered": {"rev-vdW-DF2": -1.32, "r²SCAN+rVV10": -1.38, "optB88-vdW": -1.42, "RPBE": -0.22, "range": "1.20 eV, 111% of their mean size (0.10 eV without RPBE)", "signs": "agree"}, "clean": {"r²SCAN+rVV10": -1.18, "RPBE": 0.42}}, "rates": {"about": "By transition-state theory, at kT/h over the highest in free energy of the top and the two sides, with no tunnelling, diffusion or count of equivalent paths. Where two fragments meet, a constant is per site, and is to be multiplied by both coverages. The adsorbate's atoms vibrate harmonically on a rigid slab, with imaginary modes and those under 50 cm⁻¹ raised to that, which understates the entropy of what is loosely bound. They leave out the layer's own vibrations and the entropy of its arrangements. The products apart have no energy here, so no rise to them is counted.", "°C": [200, 300, 400], "forward": {"rev-vdW-DF2_zero_point_change_to_the_top_eV": -0.01, "rev-vdW-DF2_prefactor_over_the_top_at_300_°C_per_s": "1.9e+12", "log10_rate_constant_per_s": {"rev-vdW-DF2": [12.4, 12.4, 12.4], "r²SCAN+rVV10": [12.2, 12.2, 12.2], "optB88-vdW": [12.4, 12.4, 12.4], "RPBE": [11.8, 11.9, 11.9], "range": [0.6, 0.5, 0.5], "range_without_RPBE": [0.2, 0.2, 0.2]}}, "from_the_gas": {"about": "Of an ideal gas that is trapped at every collision, and then either leaves or takes this step, on 15 sites a nm².", "collisions_per_site_and_s_at_10_Pa": [7600.0, 6900.0, 6300.0], "log10_chance_per_collision": {"rev-vdW-DF2": [0.0, 0.0, 0.0], "r²SCAN+rVV10": [0.0, 0.0, 0.0], "optB88-vdW": [0.0, 0.0, 0.0], "RPBE": [-4.2, -4.4, -4.5], "range": [4.2, 4.4, 4.5], "range_without_RPBE": [0.0, 0.0, 0.0]}}}, "in_rev-vdW-DF2": {"apart": {"Al(C2H5)3*": "Al to 2 Al; C to 1 Al"}, "along_the_path": {"top": {"eV_against_the_top_on_the_structures_mesh": 0.0, "parting_Al1–C9_Å": 2.47, "bonded": "Al to 2 Al; C to 1 Al"}, "after": {"eV_against_the_top_on_the_structures_mesh": -0.15, "parting_Al1–C9_Å": 3.71, "bonded": "Al to 2 Al; C to 1 Al"}}, "at_the_top": {"bonds_to_the_slab_Å": {"Al1–Al(l)": [2.73, 2.76], "C9–Al(l)": [2.08]}, "own_bonds_Å": {"Al1–C2": 1.99, "C2–C5": 1.54, "Al1–C9": 2.47, "C9–C12": 1.54, "Al1–C16": 1.99, "C16–C19": 1.54}, "bader_charge_e": -0.41, "bader_charges_e": {"Al1": 1.87, "C2": -0.64, "C5": 0.02, "C9": -0.76, "C12": 0.02, "C16": -0.66, "C19": 0.03}, "work_function_eV": {"the_layer_alone": 4.4, "with_it": 4.13}, "wavenumbers_cm-1": "37 51 57 63 73 78 94 108 116 127 159 172 186 193 214 235 250 313 408 511 540 556 615 618 885 886 902 926 936 955 965 979 981 1159 1166 1172 1202 1206 1221 1354 1358 1362 1381 1384 1388 1434 1435 1439 1445 1448 1450 2884 2893 2899 2907 2909 2916 2918 2925 2934 2956 2958 2976 2980 2982 2997", "structure_Å": "Al1 0.00 0.00 4.65; C2 1.16 -1.27 5.65; H3 0.97 -2.31 5.34; H4 0.85 -1.22 6.71; C5 2.67 -0.97 5.54; H6 3.28 -1.66 6.14; H7 2.90 0.05 5.89; H8 3.02 -1.04 4.50; C9 -2.19 -0.92 5.33; H10 -3.08 -0.27 5.48; H11 -1.49 -0.53 6.09; C12 -2.51 -2.38 5.70; H13 -3.34 -2.78 5.09; H14 -2.80 -2.47 6.75; H15 -1.64 -3.04 5.53; C16 -0.26 1.85 5.35; H17 -0.68 2.49 4.56; H18 -1.04 1.79 6.12; C19 1.00 2.49 5.95; H20 1.41 1.90 6.78; H21 0.80 3.50 6.34; H22 1.81 2.59 5.20; Al(l) -2.20 -0.83 3.25; Al(l) 0.20 -0.70 1.99"}}, "doubts": ["Some of these results are doubtful; see the notes after them."], "notes_on_the_results": {"doubts": ["In rev-vdW-DF2 4 of 5 starts of Al(C2H5)3* didn't stay as they were. The lowest of those became Al(C2H5)2* + C2H5*, 0.18 eV below the given state, which may be short-lived."]}, "run_times": ["a search for a fragment's layers with the learned potential PET-MAD (84 atoms): 852 s on 16 vCPUs (AMD EPYC).", "anneals by molecular dynamics, and relaxations with a learned potential, and not DFT (76 atoms): 113 s on one shared H100.", "relaxations with a learned potential, and not DFT (76 atoms): 1 s on one shared H100.", "rev-vdW-DF2 relaxation of a slab in our DFT code, 5 runs (76 atoms): 21 to 61 s each on 16 vCPUs (AMD EPYC).", "rev-vdW-DF2 single point on a slab in our DFT code, with a search for lower electronic states, 4 runs (76 to 98 atoms): 25 to 753 s each on 16 vCPUs (AMD EPYC, Intel Xeon).", "a search for a fragment's poses with the learned potential PET-MAD (98 atoms): 2,566 s on 16 vCPUs (Intel Xeon).", "a search for a step's saddles with the learned potential PET-MAD (98 atoms): 1,461 s on 16 vCPUs (AMD EPYC).", "rev-vdW-DF2 search for a saddle and its ends in our DFT code, with the learned potential PET-MAD choosing the steps (98 atoms): 651 s on 16 vCPUs (AMD EPYC).", "r²SCAN+rVV10 single point on a slab in our DFT code, with a search for lower electronic states, 2 runs (76 to 98 atoms): 127 to 239 s each on 16 vCPUs (Intel Xeon).", "optB88-vdW single point on a slab in our DFT code, with a search for lower electronic states, 2 runs (76 to 98 atoms): 31 to 47 s each on 16 vCPUs (AMD EPYC).", "RPBE single point on a slab in our DFT code, with a search for lower electronic states, 2 runs (76 to 98 atoms): 27 to 34 s each on 16 vCPUs (AMD EPYC).", "rev-vdW-DF2 force constants of an adsorbate by finite differences in our DFT code, 4 runs (98 atoms): 327 to 673 s each on 16 vCPUs (AMD EPYC)."]}